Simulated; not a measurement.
{"formula": "Sn2P2Se6", "space_group": "Pc", "property": "effective masses", "method": {"name": "r²SCAN+rVV10 without spin–orbit coupling or phonons, as the bare bands' conductivity masses, averaged over each edge's carriers at 300 K", "program": "The DFT code and BoltzTraP2 26.3.1", "known_error": "In our tests against HSE06 with spin–orbit coupling, r²SCAN's mean masses were 8% off for the electrons of 12 semiconductors and 13% off for the holes of nine, which were mostly too light."}, "notes": ["A carrier's mass is the harmonic mean over directions.", "The distance to the next band is the least at one k-point, among the states within 0.1 eV of the edge.", "Spin–orbit coupling on its heavy atoms can change the masses markedly.", "Coordinates of k are in the reciprocal axes of the conventional cell.", "The remaining notes are on the crystal's structure and ground state.", "The gap in r²SCAN+rVV10 is typically 20 to 30% too narrow, by our tests."], "values": {"electron_mass_mₑ": 0.68, "electron_masses_by_direction_mₑ": {"at 9° from the normal to the bc plane": 0.33, "along b": 1.3, "at 9° from c": 1.6}, "electron_density_of_states_mass_mₑ": 1.5, "effective_density_of_conduction_states_at_300_K_per_cm3": 4.6e+19, "conduction_bottom_at": "near k = (0.5, 0.25, 0)", "distance_to_the_next_conduction_band_eV": 0.19, "hole_mass_mₑ": 0.86, "hole_masses_by_direction_mₑ": {"at 16° from the normal to the ab plane": 0.48, "along b": 0.93, "at 16° from a": 2.9}, "hole_density_of_states_mass_mₑ": 1.8, "effective_density_of_valence_states_at_300_K_per_cm3": 6.2e+19, "valence_top_at": "near k = (0, 0.33, 0)", "distance_to_the_next_valence_band_eV": 0.0}, "structure": {"cell": {"a": 6.867, "b": 7.735, "c": 11.946, "beta": 124.34}, "sites": [["Sn", "2a", 0, 0.119, 0], ["Sn", "2a", 0.4584, 0.3644, 0.5079], ["P", "2a", 0.0752, 0.3597, 0.6459], ["P", "2a", 0.3231, 0.1463, 0.7748], ["Se", "2a", 0.094, 0.0602, 0.2617], ["Se", "2a", 0.3137, 0.4429, 0.1558], ["Se", "2a", 0.481, 0.0552, 0.6674], ["Se", "2a", 0.5696, 0.2519, 0.9772], ["Se", "2a", 0.8276, 0.2421, 0.4472], ["Se", "2a", 0.9042, 0.4529, 0.7437]], "relaxed_in": "r²SCAN+rVV10", "starting_structure": "a calculated one from the Materials Project"}, "ground_state": {"method": "r²SCAN+rVV10", "program": "dft", "energy_above_hull_meV_per_atom": 10, "magnetic_order": "none"}, "run_times": {"this_property": ["r²SCAN+rVV10 single point with band energies, 6 runs (20 atoms, 24 k-points): from 38 s (bands at 33 k-points) to 2.2 min (bands at 320 k-points) on 16 vCPUs (AMD EPYC), summing to 9.8 min.", "r²SCAN+rVV10 single point with band energies (20 atoms, 24 k-points, bands at 2 k-points): 52 s on 4 vCPUs (AMD EPYC).", "BoltzTraP2, band interpolation and Boltzmann transport (20 atoms, 7 bands, 742 irreducible k-points): 20 s on 4 vCPUs (AMD EPYC).", "Together these used 2.7 vCPU-hours."]}}